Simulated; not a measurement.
{"formula": "Y2Ti2O7", "space_group": "Fd-3m", "property": "a calculation that gave no result", "of": {"calculation": "a search for hops in a learned potential", "settings": {"ion": "Y", "by": "interstitial"}}, "method": {"name": "a search for hops in a learned potential, for the crystal as relaxed in r²SCAN", "program": "UPET 0.3.1, and the DFT code"}, "notes": ["The remaining notes are on the crystal's structure and ground state.", "A real form can lie above another if it is made at high pressure or temperature. DFT can also misrank two forms, as r²SCAN puts rutile above anatase, and hcp Co above bcc.", "In a wide-gap oxide of Ti, V, Nb, Ta, Mo or W, the gap in r²SCAN is typically 0 to 15% below the measured edge of absorption, by our tests."], "structure": {"origin_choice": 2, "cell": {"a": 10.095}, "sites": [["Y", "16c", 0, 0, 0], ["Ti", "16d", 0.5, 0.5, 0.5], ["O", "8a", 0.125, 0.125, 0.125], ["O", "48f", 0.4204, 0.125, 0.125]], "relaxed_in": "r²SCAN", "starting_structure": "a measured one from the Crystallography Open Database"}, "ground_state": {"method": "r²SCAN", "program": "dft", "energy_above_hull_meV_per_atom": 9, "magnetic_order": "none"}, "notes_on_the_results": {"notes": ["No barrier is given for interstitial Y, since the search in the learned potential failed to reach the saddle of a hop that may decide the barrier, and a second search, in PET-OMat, gave no sound path either. So DFT had no sound path to calculate. The search ran in the learned potential PET-MAD, in a supercell of 88 atoms that repeats every 10.1 Å, with the crystal's lattice held. The interstitial and its saddles were then relaxed again in a cell of 176 atoms (14.3 Å), whose energies are given. The potential has no notion of charge. The interstitial is at (0.00, 0.00, 0.25), with 7 O at 2.16 to 2.28 Å and 3 Ti at 2.86 Å. Energies are counted from the interstitial's lowest form. The lowest hop is one in which 2 atoms move together, by 2.50 and 2.50 Å, with its saddle at 2.61 eV (3.29 in the smaller cell). Of 10 candidate hops, 2 were followed to a saddle, and 1 of those proved to be several hops in a row. As the potential relaxes them, without DFT, the hops that it followed to a saddle cross the crystal in all three directions at 2.61 eV, which fails a check and may be far off. That figure doesn't count as a value. Halfway along, and roughly relaxed by the potential in the smaller cell, one hop whose saddle wasn't reached lies at 0.34 eV. The search broke down there, so that is no result. Its band had its highest image at 20.47 eV when given up, which is no result either. The search was then repeated with PET-OMat as the potential. As the potential relaxes them, without DFT, the hops that it followed to a saddle cross the crystal in all three directions at 1.99 eV, which is at best an upper limit. That figure doesn't count as a value. Halfway along, and roughly relaxed by the potential in the smaller cell, one hop whose saddle wasn't reached lies at 0.16 eV. The search broke down there, so that is no result. Its band had its highest image at 56.46 eV when given up, which is no result either. Every barrier, place, length and energy here, but the perfect crystal's, comes from structures that the learned potential relaxed and DFT didn't. Fixed settings of the search for hops, unless a run says otherwise: BFGS relaxes the defect's forms to 0.015 eV/Å or for 150 steps, whichever comes first. A band starts with 5 to 9 images between its ends, and has springs of 1 eV/Å² and the improved tangent. FIRE moves it to 0.3 eV/Å or for 25 steps, and then, with its top image climbing and looser limits for the others, to 0.04 eV/Å or for 80 steps. A band that passes a resting place is split there. A top image that hasn't settled is then moved on its own, by BFGS. A hop is given up if its ends relax to other places, if over 0.12 eV/Å is left on its top image, or if an atom jumps over 2.2 Å between images. In a larger cell BFGS relaxes each form and saddle to 0.01 eV/Å or for 110 steps, with a saddle kept from moving along its band. Any band still running 120 minutes into the search is stopped, and so is any relaxation at 180 minutes. Within one search, any second potential only recalculates the energies, with no atom moved, and its figures aren't given here.", "The remaining notes are on the crystal's structure and ground state.", "The crystal lies 9 meV per atom above another structure of this formula, one built by analogy with a form of Nd₂Ti₂O₇, in space group P2_1."]}, "run_times": {"this_calculation": ["The learned potential PET-MAD, relaxations and nudged elastic bands for an interstitial's hops (89 atoms, at least 2 paths, minima and saddles relaxed again with 177 atoms): 2.0 h on 16 vCPUs (AMD EPYC).", "The learned potential PET-OMat, relaxations and nudged elastic bands for an interstitial's hops (89 atoms, at least 4 paths, minima and saddles relaxed again with 177 atoms): 91 min on 16 vCPUs (AMD EPYC).", "Together these used 57 vCPU-hours."]}}